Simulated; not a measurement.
{"formula": "(NH4)2RuCl6", "space_group": "Fm-3m", "property": "band gap and magnetic moments under pressure", "method": {"name": "r²SCAN+rVV10, from cells of slightly less and more volume with the shape and atoms relaxed, at 0 K", "program": "dft", "known_error": "In our tests of r²SCAN on nine mostly stiff crystals without moments, the gap's dE/d ln V was on average 1.0 eV from the measured one and its dE/dP 7 meV per GPa, though a soft crystal's error per GPa can be many times that, and those tests say nothing of a magnet's slopes."}, "notes": ["Its molecules, chains or layers are only weakly bound to one another, so the modulus, and any slope per GPa, is rough.", "The remaining notes are on the crystal's structure and ground state.", "Without a U, the gap in r²SCAN+rVV10 of a compound with moments on an open d shell can be several times too narrow.", "r²SCAN+rVV10 can choose the wrong magnetic order, or give one to a crystal that really has none."], "caution": "Some of these results are doubtful; see the notes after them.", "structure": {"cell": {"a": 9.711}, "sites": [["N", "8c", 0.25, 0.25, 0.25], ["H", "32f", 0.3109, 0.3109, 0.3109], ["Ru", "4a", 0, 0, 0], ["Cl", "24e", 0.2404, 0, 0]], "relaxed_in": "r²SCAN+rVV10", "starting_structure": "a calculated one from the Open Quantum Materials Database"}, "values": {"gap_slope_with_pressure_meV_per_GPa": -49.4, "gap_slope_with_log_volume_eV": 1.13, "least_direct_gap_slope_with_log_volume_eV": 0.47, "log_moment_slope_with_log_volume": 0.07, "hydrostatic_bulk_modulus_GPa": 22.9}, "ground_state": {"method": "r²SCAN+rVV10", "program": "dft", "energy_above_hull_meV_per_atom": 0, "band_gap_eV": 0.26, "magnetic_order": "ferromagnetic"}, "notes_on_the_results": {"notes": ["With 1% less and more volume (steps of 0.01 in ln V), and the shape and atoms relaxed, in the same magnetic order, the pressure changes by +0.24 and −0.22 GPa, which is a bulk modulus of 22.9 GPa.", "The r²SCAN+rVV10 gap changes by −12 meV when squeezed and by +11 meV when stretched, so dE/d ln V is 1.13 eV and dE/dP is −49.4 meV per GPa.", "The least direct gap changes by −5 meV when squeezed and by +5 meV when stretched, so its dE/d ln V is 0.47 eV and its dE/dP is −20.5 meV per GPa.", "The integral of the spin density's size, which is 0.13 μB per atom, changes by −0.07% when squeezed and by +0.07% when stretched, so d ln m/d ln V is 0.07. The net moment doesn't change.", "Its elastic constants didn't settle whether the structure is mechanically stable, and these results are for it with its symmetry kept.", "A slope of under 1 eV in the volume is within the method's error, so even its sign is unsure.", "The remaining notes are on the crystal's structure and ground state.", "A distortion to a lower symmetry strains the crystal by up to 0.5% and shifts atoms by up to 0.01 Å, which is averaged out in the structure that is given.", "The ground state leaves out spin–orbit coupling, which is strong on Ru, and can change or remove the moments, and with them the order and any gap."]}, "run_times": {"this_property": ["r²SCAN+rVV10 relaxation in a fixed cell, 5 runs (17 atoms, 6×6×6 k-mesh, spin-polarised): from 8 s (1 step) to 25 s (3 steps) on 16 vCPUs (Intel Xeon), summing to 67 s.", "r²SCAN+rVV10 single point with band energies, 3 runs (17 atoms, 6×6×6 k-mesh, bands at 68 k-points, spin-polarised): 6 to 13 s each on 16 vCPUs, summing to 31 s.", "Together these used 26 vCPU-minutes."]}}